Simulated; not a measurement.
{"formula": "LaPdCuGa", "space_group": "R3m", "property": "Bader charges", "method": {"name": "r²SCAN, with Bader's analysis of the density", "program": "our DFT code", "known_error": "In our tests on over 100 crystals, our DFT code's and VASP's mean charges of an element differed by 0.01 e in the median, and by about 0.3 e at most, in perchlorates, where our DFT code's match a calculation with all the electrons."}, "notes": ["A Bader charge is not an oxidation state: in a salt it's usually smaller, and in an alloy it also counts how the atoms share the space.", "Our own script averages the atoms' charges, and gives any maximum of the density on a bond between two like atoms of a non-metal or metalloid to those atoms.", "Electrons between the atoms, as in an electride, count as an atom's unless the density has a maximum there."], "values": {"mean_charges_e": {"La": 1.5, "Pd": -1.0, "Cu": -0.43, "Ga": -0.07}, "mean_basin_volumes_Å3": {"La": 23.3, "Pd": 22.4, "Cu": 16.9, "Ga": 18.4}}, "structure": {"cell": {"a": 4.343, "c": 14.891}, "sites": [["La", "3a", 0, 0, 0], ["Pd", "3a", 0, 0, 0.2019], ["Cu", "3a", 0, 0, 0.7997], ["Ga", "3a", 0, 0, 0.4911]], "relaxed_in": "r²SCAN", "starting_structure": "a calculated one from the Alexandria database"}, "ground_state": {"method": "r²SCAN", "program": "our DFT code", "energy_above_hull_meV_per_atom": 75, "magnetic_order": "none"}, "run_times": {"this_property": ["Our DFT code, r²SCAN single point with Bader charges (4 atoms, 2,700 k-points): 45 s on 4 vCPUs (AMD EPYC)."]}}